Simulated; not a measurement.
{"formula": "CaFe2Ge3", "space_group": "Cmcm", "property": "relaxed structure and formation energy", "method": {"name": "r²SCAN", "program": "dft", "known_error": "On magnetic metals in our tests, it missed measured formation enthalpies by 0.08 eV per atom and volumes by 2% on average. Its competing phases and elements may have used any of our builds. Put on one zero, their energies agreed within 0.13 meV per atom in nine of ten, but about one magnetic run in fifty ended in another state."}, "notes": ["A learned potential took the relaxation's first steps, and DFT finished it. No distortion of lower symmetry was looked for, except any that an order of spins or orbitals brings, so the crystal may be unstable against one.", "The hull is built from a list of measured and predicted phases of these elements, in the same method. Most of those were relaxed by a learned potential and then loosely by DFT, which in a few left the potential's cell as it was.", "In our tests the cohesive energies of 22 transition metals missed by 0.4 eV per atom on average, and a compound carries its elements' errors in proportion.", "A label such as Ge1 counts that element's sites, in the structure's order.", "The formation energy is relative to fcc Ca, ferromagnetic bcc Fe and diamond Ge.", "Our list of phases has no other structure of this formula, so none was compared.", "r²SCAN puts the magnetic metals Cr, Fe and Co too low in energy beside many of their compounds, so one that has been made can seem unstable, most of all where that element is among its competing phases. In our tests, the formation energies of CoSb, Co₂P, Zr₂Co, HfCo₂, FeGe, FeSi and Cr₃Si lay about 0.1 to 0.2 eV per atom above measured ones, but those of Pt's alloys with Cr or Fe (CrPt₃, FePt, FePt₃ and Fe₃Pt) lay about as far below.", "r²SCAN can give a metal moments that are too large, or that the real one lacks, and can choose the wrong order."], "caution": "Some of these results are doubtful; see the notes after them.", "structure": {"cell": {"a": 10.09, "b": 7.588, "c": 5.262}, "sites": [["Ca", "4c", 0, 0.1638, 0.25], ["Fe", "8e", 0.3013, 0, 0], ["Ge", "4c", 0, 0.5645, 0.25], ["Ge", "8g", 0.178, 0.7943, 0.25]], "relaxed_in": "r²SCAN", "before_relaxation": {"source": "a calculated one from the Alexandria database", "space_group": "Cmcm", "cell": {"a": 9.814, "b": 7.447, "c": 5.373}, "sites": [["Ca", "4c", 0, 0.1528, 0.25], ["Fe", "8e", 0.303, 0, 0], ["Ge", "4c", 0, 0.5493, 0.25], ["Ge", "8g", 0.1891, 0.7884, 0.25]]}}, "values": {"formation_energy_eV_per_atom": -0.147, "energy_above_hull_meV_per_atom": 167, "cohesive_energy_eV_per_atom": 3.99, "band_gap_eV": 0.0, "states_at_fermi_level_per_eV_per_atom": 0.17, "unenhanced_sommerfeld_coefficient_mJ_per_K2_per_mol_of_atoms": 0.4, "density_g_per_cm3": 6.09, "volume_Å3_per_atom": 16.79, "magnetic_order": "antiferromagnetic", "kind_of_order_is_decided_in_this_method": true, "net_moment_μB_per_formula_unit": 0.0, "dimensions_of_bonding": 3, "is_polar": false, "nearest_neighbours_Å": {"Fe–Ge": 2.39, "Ca–Ge": 3.04}, "neighbours": {"Ca": "11 Ge at 3.04 to 3.40 Å, 8 Fe (4 at 3.50 and 4 at 3.54 Å) and 2 Ca at 3.62 Å", "Fe": "6 Ge (2 at 2.39, 2 at 2.45 and 2 at 2.60 Å), 2 Fe at 2.63 Å and 4 Ca (2 at 3.50 and 2 at 3.54 Å)", "Ge1": "4 Fe at 2.45 Å, 4 Ge (2 at 2.50 and 2 at 2.81 Å) and 3 Ca (1 at 3.04 and 2 at 3.34 Å)", "Ge2": "4 Fe (2 at 2.39 and 2 at 2.60 Å), 1 Ge at 2.50 Å and 4 Ca (2 at 3.20, 1 at 3.33 and 1 at 3.40 Å) [2 more Ge at 3.08 Å]"}, "lowest_mixture_of_other_formulas": [{"formula": "CaGe2", "space_group": "R-3m", "share_of_atoms": 0.5, "formation_energy_eV_per_atom": -0.56, "structure_is_from": "the Materials Project"}, {"formula": "Fe3Ge", "space_group": "Pm-3m", "share_of_atoms": 0.444, "formation_energy_eV_per_atom": -0.075, "structure_is_from": "the Materials Project"}, {"formula": "Ge", "share_of_atoms": 0.056}], "energy_above_that_mixture_meV_per_atom": 167}, "notes_on_the_results": {"notes": ["The states at the Fermi level are averaged over about 0.1 eV. Its bands overlap so little that this average may be what gives it most of them, so they and the Sommerfeld coefficient are only rough.", "It has no gap, as the valence and conduction bands overlap, by at least 0.07 eV."]}, "run_times": {"relaxation_and_ground_state": ["The learned potential PET-OMat, first guess at the structure, which DFT may not use (12 atoms): 8 s on 4 vCPUs (AMD EPYC).", "r²SCAN single point, 15 runs (12 atoms): from 8 s (180 k-points, light settings) to 52 s (160 k-points, spin-polarised, light settings) on 4 vCPUs, summing to 8.6 min.", "r²SCAN single point, 22 runs (spin-polarised): from 17 s (12 atoms, 180 k-points, light settings) to 61 s (12 atoms, 420 k-points) on 16 vCPUs (Intel Xeon), summing to 10 min.", "r²SCAN relaxation, 8 runs (spin-polarised): from 22 s (12 atoms, 192 k-points, 2 steps) to 83 s (12 atoms, 192 k-points, 7 steps) on 16 vCPUs (Intel Xeon), summing to 6.6 min.", "r²SCAN single point with band energies, 4 runs (12 atoms, 480 k-points, spin-polarised): from 74 s (bands at 10 k-points) to 2.6 min (bands at 624 k-points) on 16 vCPUs (Intel Xeon), summing to 6.7 min.", "Together these used 6.9 vCPU-hours."]}}